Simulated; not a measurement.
{"formula": "Sn2SeS", "space_group": "Pmc2_1", "property": "piezoelectric response", "method": {"name": "r²SCAN+rVV10, from the Berry phases and stresses of strained cells, the Born charges and the vibrations at Γ, at 0 K, with the response to a field in r²SCAN", "program": "dft", "known_error": "In our tests of r²SCAN on three crystals like wurtzite, d₃₃ was 2 to 20% from the measured one, and a soft crystal's coefficients, or those whose electrons' and atoms' parts largely cancel, can be much further off."}, "notes": ["The coefficients are the independent ones of one domain, in Voigt's notation, with x along a and y in the plane of a and b. e is for a held strain, and d for a free crystal. Both change sign in the inverted crystal.", "The values leave out spin–orbit coupling."], "caution": "The crystal's structure or ground state is in some doubt; see the notes after the results.", "structure": {"cell": {"a": 4.034, "b": 4.538, "c": 11.339}, "sites": [["Sn", "2a", 0, 0.1071, 0], ["Sn", "2b", 0.5, 0.3547, 0.2362], ["Se", "2a", 0, 0.2367, 0.7602], ["S", "2b", 0.5, 0.2631, 0.4642]], "relaxed_in": "r²SCAN+rVV10", "starting_structure": "a calculated one from the Materials Project"}, "values": {"largest_longitudinal_e_C_per_m2": 0.68, "largest_longitudinal_d_pC_per_N": 16.0, "largest_shear_d_pC_per_N": 22.9, "size_of_hydrostatic_d_pC_per_N": 4.5, "largest_longitudinal_g_mV_m_per_N": 55.4, "largest_thickness_coupling_k2_percent": 2.9, "largest_shear_thickness_coupling_k2_percent": 2.4, "largest_clamped_film_e31f_C_per_m2": 0.35, "largest_harvesting_figure_GPa": 0.42, "e_C_per_m2": {"e15": -0.07, "e24": 0.06, "e31": 0.06, "e32": 0.12, "e33": -0.68}, "d_pC_per_N": {"d15": -3.0, "d24": 2.6, "d31": -1.6, "d32": 13.1, "d33": -16.0}, "elastic_constants_GPa": {"C11": 80.4, "C12": 32.7, "C13": 14.9, "C22": 35.8, "C23": 18.4, "C33": 55.9, "C44": 22.5, "C55": 22.6, "C66": 36.3}}, "ground_state": {"method": "r²SCAN+rVV10", "program": "dft", "energy_above_hull_meV_per_atom": 5, "magnetic_order": "none"}, "notes_on_the_results": {"notes": ["The longitudinal e is largest in size along c, at −0.68 C/m². Of that, −0.14 comes from the electrons with the atoms held, and −0.54 from the atoms' shifts, to which the vibration at 131 cm⁻¹ (61% Se and 37% Sn, by kinetic energy) gives −1.47.", "A plate's most nearly longitudinal thickness vibration has a coupling k² of up to 2.9%, with the plate's normal along c. Along it, the static permittivity with the cell held is 31.3, and the stiffness against stretching is 56 GPa. A shear thickness vibration's k² is up to 2.4%, with the normal along (x, y, z) = (0.00, 0.60, 0.80). Its motion is along (x, y, z) = (0.00, 0.84, −0.54), with an e of 0.30 C/m² in size and a stiffness at zero field of 14.3 GPa. The static permittivity along that normal is 28.9.", "In a film that its substrate holds in the plane, the transverse coefficient e₃₁,f, which is the charge on its faces for a stretch in the plane, is up to 0.35 C/m² in size, with the film's normal along c. With that normal, e₃₁,f is +0.35 C/m² for a stretch along (x, y, z) = (0.00, 1.00, 0.00), against +0.24 for one across that. Of the +0.35, +0.03 comes from the electrons with the atoms held, and +0.32 from the atoms' shifts, to which the vibration at 38 cm⁻¹ (77% Sn and 16% Se, by kinetic energy) gives +0.26. The harvesting figure e₃₁,f²/ε is up to 0.42 GPa, with the normal along c, where the film's relative permittivity is 32.2.", "In size, the largest longitudinal d is 16.0 pC/N, along c. The largest voltage coefficient g of a plate with electrodes on its faces, which is d over the free crystal's permittivity, both along its normal, is 55.4 mV m/N, along c. The largest shear coefficient of any cut is 22.9 pC/N in size, with the field along (x, y, z) = (0.00, 0.57, 0.82), and the shear in a plane that contains the field. The hydrostatic coefficient, which is the polarisation that an equal pressure on all sides gives, is 4.5 pC/N in size. For a field along the polar axis, in whichever sense gives the larger result, the least of the three principal strain coefficients is −13.1 pC/N.", "The remaining notes are on the crystal's structure and ground state.", "At its size, the gap in r²SCAN+rVV10 is typically 20 to 40% too narrow, by our tests, and can be under half the real one."]}, "run_times": {"this_property": ["r²SCAN+rVV10 finite-difference Γ-point phonons with their ground state (8 atoms, 100 k-points): 1.8 min on 4 vCPUs (AMD EPYC 9R45).", "r²SCAN DFPT permittivity and Born charges with their ground state (8 atoms, 100 k-points, 440-point k-mesh for the density and further k-points of its own for the field's response): 4.7 min on 4 vCPUs (AMD EPYC).", "r²SCAN+rVV10 single point with Berry-phase polarisation, 7 runs (8 atoms, 192 k-points): 94 s to 2.5 min each on 4 vCPUs, summing to 14 min.", "Together these used 81 vCPU-minutes."]}}